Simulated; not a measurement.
{"formula": "C14H10O5", "space_group": "P-1", "property": "electric field gradients and quadrupole couplings", "method": {"name": "r²SCAN+rVV10", "program": "dft", "known_error": "In our tests on 74 crystals, 83 quadrupole couplings of various elements lay typically 10% from the measured ones, and within 25% four times in five, though small ones can be far off."}, "notes": ["The gradients are for atoms at rest. Vzz is the tensor's principal value of largest size. A coupling is the size of eQVzz/h, for the isotope's tabulated quadrupole moment Q (Stone, IAEA, INDC(NDS)-0833, 2021). A site's number counts its element's sites in the structure's order.", "Our tests had no ²H. Where water or a CH₃, NH₃ or NH₄ group turns, a measured coupling is an average, and can be far smaller.", "The remaining notes are on the crystal's structure and ground state.", "In a crystal of molecules, the gap in r²SCAN+rVV10 was typically 35 to 45% narrower than by G₀W₀ in our tests."], "caution": "Some of these results are doubtful; see the notes after them.", "values": {"sites": {"C1": {"Vzz_1e21_V_per_m2": -3.46, "asymmetry": 0.33}, "C2": {"Vzz_1e21_V_per_m2": -3.78, "asymmetry": 0.3}, "C3": {"Vzz_1e21_V_per_m2": 1.05, "asymmetry": 0.46}, "C4": {"Vzz_1e21_V_per_m2": 0.43, "asymmetry": 0.67}, "C5": {"Vzz_1e21_V_per_m2": 0.3, "asymmetry": 1.0}, "C6": {"Vzz_1e21_V_per_m2": 3.91, "asymmetry": 0.51}, "C7": {"Vzz_1e21_V_per_m2": -3.81, "asymmetry": 0.24}, "C8": {"Vzz_1e21_V_per_m2": 1.66, "asymmetry": 0.19}, "C9": {"Vzz_1e21_V_per_m2": -3.59, "asymmetry": 0.56}, "C10": {"Vzz_1e21_V_per_m2": 1.79, "asymmetry": 0.14}, "C11": {"Vzz_1e21_V_per_m2": 2.84, "asymmetry": 0.21}, "C12": {"Vzz_1e21_V_per_m2": 4.43, "asymmetry": 0.1}, "C13": {"Vzz_1e21_V_per_m2": -3.3, "asymmetry": 0.15}, "C14": {"Vzz_1e21_V_per_m2": 2.37, "asymmetry": 0.31}, "H1": {"Vzz_1e21_V_per_m2": 2.91, "asymmetry": 0.18, "isotope": "2H", "quadrupole_coupling_size_MHz": 0.201, "highest_NQR_line_MHz": 0.16}, "H2": {"Vzz_1e21_V_per_m2": 3.42, "asymmetry": 0.13, "isotope": "2H", "quadrupole_coupling_size_MHz": 0.236, "highest_NQR_line_MHz": 0.185}, "H3": {"Vzz_1e21_V_per_m2": 2.87, "asymmetry": 0.09, "isotope": "2H", "quadrupole_coupling_size_MHz": 0.199, "highest_NQR_line_MHz": 0.153}, "H4": {"Vzz_1e21_V_per_m2": 3.0, "asymmetry": 0.11, "isotope": "2H", "quadrupole_coupling_size_MHz": 0.208, "highest_NQR_line_MHz": 0.161}, "H5": {"Vzz_1e21_V_per_m2": 2.79, "asymmetry": 0.06, "isotope": "2H", "quadrupole_coupling_size_MHz": 0.193, "highest_NQR_line_MHz": 0.147}, "H6": {"Vzz_1e21_V_per_m2": 3.01, "asymmetry": 0.07, "isotope": "2H", "quadrupole_coupling_size_MHz": 0.208, "highest_NQR_line_MHz": 0.16}, "H7": {"Vzz_1e21_V_per_m2": 2.68, "asymmetry": 0.07, "isotope": "2H", "quadrupole_coupling_size_MHz": 0.185, "highest_NQR_line_MHz": 0.142}, "H8": {"Vzz_1e21_V_per_m2": 2.76, "asymmetry": 0.1, "isotope": "2H", "quadrupole_coupling_size_MHz": 0.191, "highest_NQR_line_MHz": 0.148}, "H9": {"Vzz_1e21_V_per_m2": 2.89, "asymmetry": 0.07, "isotope": "2H", "quadrupole_coupling_size_MHz": 0.2, "highest_NQR_line_MHz": 0.153}, "H10": {"Vzz_1e21_V_per_m2": 2.69, "asymmetry": 0.07, "isotope": "2H", "quadrupole_coupling_size_MHz": 0.186, "highest_NQR_line_MHz": 0.143}, "O1": {"Vzz_1e21_V_per_m2": 14.8, "asymmetry": 0.55, "Vzz_axis": "along b", "isotope": "17O", "quadrupole_coupling_size_MHz": 9.17, "highest_NQR_line_MHz": 2.61}, "O2": {"Vzz_1e21_V_per_m2": 13.8, "asymmetry": 0.55, "Vzz_axis": "at 51° to the line to its nearest atom, an H", "isotope": "17O", "quadrupole_coupling_size_MHz": 8.56, "highest_NQR_line_MHz": 2.44}, "O3": {"Vzz_1e21_V_per_m2": -13.5, "asymmetry": 0.55, "Vzz_axis": "at 90° to its shortest bond (to C)", "isotope": "17O", "quadrupole_coupling_size_MHz": 8.34, "highest_NQR_line_MHz": 2.37}, "O4": {"Vzz_1e21_V_per_m2": 15.8, "asymmetry": 0.32, "Vzz_axis": "at 30° to its shortest bond (to C)", "isotope": "17O", "quadrupole_coupling_size_MHz": 9.79, "highest_NQR_line_MHz": 2.88}, "O5": {"Vzz_1e21_V_per_m2": 17.4, "asymmetry": 0.68, "Vzz_axis": "along b", "isotope": "17O", "quadrupole_coupling_size_MHz": 10.8, "highest_NQR_line_MHz": 3.0}}}, "structure": {"cell": {"a": 7.082, "b": 8.616, "c": 8.872, "alpha": 97.63, "beta": 105.29, "gamma": 97.53}, "sites": [["C", "2i", 0.0083, 0.3037, 0.2141], ["C", "2i", 0.0358, 0.0408, 0.2695], ["C", "2i", 0.0379, 0.859, 0.835], ["C", "2i", 0.133, 0.3714, 0.37], ["C", "2i", 0.157, 0.102, 0.4232], ["C", "2i", 0.1858, 0.5395, 0.4234], ["C", "2i", 0.2058, 0.2653, 0.4698], ["C", "2i", 0.3212, 0.5913, 0.5825], ["C", "2i", 0.3895, 0.4774, 0.6719], ["C", "2i", 0.3891, 0.7529, 0.6474], ["C", "2i", 0.4084, 0.3193, 0.1161], ["C", "2i", 0.4707, 0.9269, 0.2063], ["C", "2i", 0.4775, 0.2027, 0.2027], ["C", "2i", 0.4744, 0.4782, 0.1782], ["H", "2i", 0.01, 0.4908, 0.8305], ["H", "2i", 0.05, 0.8199, 0.2895], ["H", "2i", 0.1291, 0.9102, 0.9539], ["H", "2i", 0.2118, 0.0251, 0.5053], ["H", "2i", 0.2996, 0.2807, 0.0009], ["H", "2i", 0.3348, 0.8389, 0.5762], ["H", "2i", 0.3713, 0.0702, 0.7816], ["H", "2i", 0.3849, 0.817, 0.1303], ["H", "2i", 0.4196, 0.5682, 0.1127], ["H", "2i", 0.4437, 0.9333, 0.3229], ["O", "2i", 0.0156, 0.1161, 0.7852], ["O", "2i", 0.0635, 0.6017, 0.887], ["O", "2i", 0.1207, 0.637, 0.3368], ["O", "2i", 0.3302, 0.3183, 0.6177], ["O", "2i", 0.4009, 0.0513, 0.1294]], "relaxed_in": "r²SCAN+rVV10", "starting_structure": "a measured one from the Crystallography Open Database"}, "ground_state": {"method": "r²SCAN+rVV10", "program": "dft", "energy_above_hull_meV_per_atom": 232, "magnetic_order": "none"}, "notes_on_the_results": {"notes": ["By Löwdin's projections, O1's p orbital along the axis of Vzz holds 1.33 electrons, and the two across it 1.76 each on average; O4's p orbital along the axis of Vzz holds 1.26 electrons, and the two across it 1.70 each on average; O5's p orbital along the axis of Vzz holds 1.25 electrons, and the two across it 1.72 each on average. These counts move charge from anions to cations, so they compare only between sites with like neighbours, and to about 0.03 electron. In our tests such counts followed large changes of a gradient, but not always those of about 10%.", "Where the asymmetry is near 1, Vzz's sign and axis say little."]}, "run_times": {"this_property": ["r²SCAN+rVV10 single point with electric field gradients (58 atoms, 96 k-points): 52 s on 16 vCPUs (Intel Xeon).", "r²SCAN+rVV10 single point (58 atoms, 96 k-points): 48 s on 16 vCPUs (Intel Xeon).", "Together these used 27 vCPU-minutes."]}}